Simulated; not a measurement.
{"formula": "CaTiSiO5", "space_group": "C2/c", "property": "a first look at the mean thermal expansion and, from orthorhombic up, each axis's", "method": {"name": "quasi-harmonic phonons in a learned potential, starting from the crystal as relaxed in r²SCAN", "program": "the learned potential PET-OMAD", "settings": {"potential": "PET-OMAD"}, "run_in": "PET-OMAD", "by_quantity": ["bulk modulus: PET-OMAD, Reuss's bound at 300 K, on a structure that the potential relaxed and DFT didn't", "Grüneisen parameter: PET-OMAD, quasi-harmonic to first order, on a structure that the potential relaxed and DFT didn't, at 300 K", "heat capacity: PET-OMAD, quasi-harmonic to first order, at constant pressure, on a structure that the potential relaxed and DFT didn't, at 300 K", "linear thermal expansion: PET-OMAD, quasi-harmonic to first order, on a structure that the potential relaxed and DFT didn't, at 300 K; a mean over directions", "mean linear thermal expansion: PET-OMAD, quasi-harmonic to first order, on a structure that the potential relaxed and DFT didn't; a mean over directions"], "in_general": "The potential, not DFT, relaxes the crystal, whose phonons are calculated with it pulled and pushed. Grüneisen's relation gives the expansion, at the volume of 0 K. A potential's phonons can change erratically with strain. Which axis expands most is often wrong. The potential gives the forces and stresses. Our own scripts relax the crystal and take its compliance and force constants by finite differences, phonopy interpolates those, and the scripts sum over the modes.", "caveats": ["This first-order formula was chosen here over the full quasi-harmonic one because it matched measured expansions better, and this crystal may have been among those compared."]}, "structure": {"cell": {"a": 6.574, "b": 8.697, "c": 7.038, "beta": 113.81}, "sites": [["Ca", "4e", 0, 0.3296, 0.25], ["Ti", "4a", 0, 0, 0], ["Si", "4e", 0, 0.681, 0.25], ["O", "4e", 0, 0.0702, 0.25], ["O", "8f", 0.1013, 0.2125, 0.6169], ["O", "8f", 0.1853, 0.4352, 0.9102]], "relaxed_in": "r²SCAN", "starting_structure": "a calculated one from the Materials Project"}, "values": {"mean_linear_thermal_expansion_at_300_K_by_a_learned_potential_in_10⁻⁶/K": 7.5, "mean_linear_thermal_expansion_from_300_to_1000_K_by_a_learned_potential_in_10⁻⁶/K": 9.1, "mean_Grüneisen_parameter_at_300_K_by_a_learned_potential": 1.02, "thermal_pressure_coefficient_at_300_K_by_a_learned_potential_in_MPa/K": 2.64, "Reuss_bulk_modulus_at_300_K_by_a_learned_potential_in_GPa": "115.1 (and 120.5 at 0 K without vibrations)", "heat_capacity_at_constant_pressure_at_300_K_by_a_learned_potential_in_J/(K·mol_of_atoms)": 18.1, "thermal_expansion_along_a_at_300_K_by_a_learned_potential_in_10⁻⁶/K": null, "thermal_expansion_along_b_at_300_K_by_a_learned_potential_in_10⁻⁶/K": null, "thermal_expansion_along_c_at_300_K_by_a_learned_potential_in_10⁻⁶/K": null}, "notes_on_the_results": {"notes": ["Thermal expansion, quasi-harmonic to first order, in the learned potential PET-OMAD, which learned PBEsol. The potential itself relaxed the crystal, to 11.44 Å³ per atom, and every value here is for that structure, which DFT didn't relax. The phonons are on a dense mesh, with the crystal pulled and pushed a little. This tool gives the axes only where the symmetry is clearly orthorhombic or higher. It leaves out electrons, spins, defects, melting and other changes of phase, and any anharmonicity beyond the modes' shift with strain.", "At 300 K the mean linear coefficient is 7.5 × 10⁻⁶/K. The mean coefficient is 3.0 at 100 K, 6.0 at 200 K, 8.4 at 400 K, 8.9 at 500 K, 9.4 at 700 K, 9.7 at 1000 K and 9.9 at 1300 K, and averages 9.1 from 300 to 1000 K. The modes and the stiffness are kept as at 0 K, so a real crystal's coefficient usually rises further when hot.", "At 300 K the coefficient is the mean Grüneisen parameter, 1.02, times the heat capacity, 2.58 J/(K cm³), over three times the bulk modulus, 116.8 GPa by Reuss's bound, all at the volume that zero-point motion gives at 0 K. The first two multiply to the thermal pressure coefficient, by which the pressure rises at fixed volume: 2.64 MPa/K.", "The lowest third of the modes, at 170 cm⁻¹ on average and with 45% of their kinetic energy on O, have a Grüneisen parameter of 1.15, and add 3.7 × 10⁻⁶/K to the mean coefficient. For the middle third (351 cm⁻¹, 71% on O) those are 0.99 and 2.7, and for the highest (715 cm⁻¹, 71% on O) 0.81 and 1.2.", "Zero-point motion changes the static crystal's volume by +0.82%, and warming to 300 K by a further +0.38%. That takes the bulk modulus from the static crystal's 120.5 GPa to 115.1. The heat capacity at 300 K is 17.9 J/(K·mol of atoms) at constant volume, and 18.1 at constant pressure."]}, "run_times": {"this_calculation": ["The learned potential PET-OMAD, relaxation (16 atoms): 12 s on 4 vCPUs (AMD EPYC).", "The learned potential PET-OMAD, relaxation, and quasi-harmonic phonons in supercells (16-atom unit cell): 2.2 min on 4 vCPUs (AMD EPYC).", "Together these used 9.8 vCPU-minutes."]}}